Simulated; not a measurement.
{"formula": "DyTiO3Cl", "space_group": "C2/m", "property": "refractive index and optical absorption", "method": {"name": "r²SCAN by independent particles, moved to HSE06's gap, without excitons, local fields, phonons or spin–orbit coupling", "program": "our DFT code"}, "notes": ["The 4f electrons of Dy are held in the core, so every transition from or to them is missing, and the real crystal can absorb light below these onsets.", "The onsets share the error of HSE06's gap. In our tests on 35 oxides of early transition metals to which it gave over 4 eV, HSE06's gap was always wider than the measured one, mostly an edge of absorption, by 1.0 eV on average.", "Coordinates of k are in the reciprocal axes of the conventional cell.", "The remaining notes are on the crystal's structure and ground state.", "Dy is calculated as trivalent, with its 4f electrons held in the core, so their moment and levels are left out. Its PAW file is pslibrary's, regenerated with an added f projector that was set by agreement with VASP.", "The gap in r²SCAN is usually too narrow, but the 4f levels that are left out, above all Pr's and Tb's, can really lie inside a wide gap, and make the real one narrower still."], "structure": {"cell": {"a": 9.758, "b": 3.886, "c": 9.818, "beta": 106.74}, "sites": [["Dy", "4i", 0.222, 0, 0.2043], ["Ti", "4i", 0.3811, 0, 0.57], ["O", "4i", 0.1684, 0, 0.4351], ["O", "4i", 0.3502, 0, 0.7483], ["O", "4i", 0.4222, 0, 0.3757], ["Cl", "4i", 0.113, 0, 0.9041]], "relaxed_in": "r²SCAN", "starting_structure": "a calculated one from the Materials Project"}, "values": {"refractive_index_at_long_wavelengths": 2.02, "electronic_permittivity": 4.07, "refractive_index_at_589_nm": 2.06, "refractive_index_at_589_nm_by_polarisation": {"at 42° from c": 2.04, "along b": 2.05, "at 25° from a": 2.09}, "birefringence_at_long_wavelengths": 0.052, "birefringence_at_589_nm": 0.059, "abbe_number": 32, "onset_of_direct_absorption_at_1_per_μm_eV": 4.95, "onset_above_band_gap_eV": 0.03, "onset_of_direct_absorption_at_10_per_μm_eV": 5.39, "direct_absorption_at_589_nm_per_μm": 0, "efficiency_of_an_ideal_solar_cell_0.5_μm_thick_by_direct_absorption_percent": 0.0}, "ground_state": {"method": "r²SCAN", "program": "our DFT code", "energy_above_hull_meV_per_atom": 0, "magnetic_order_without_4f_moments": "none"}, "notes_on_the_results": {"notes": ["Every transition is moved up by 1.20 eV, which makes the least direct gap 4.95 eV, as in HSE06. The band gap in HSE06 is 4.92 eV, and without phonons nothing is absorbed between the two.", "The transition across r²SCAN's least direct gap, at a point near k = (0.58, 0, −0.57), is weak: its Kane energy 2|p|²/m is 0.19 eV, as a mean over polarisations. The first transition at that point whose mean Kane energy is 1 eV or more lies 2.68 eV higher.", "Some polarisation reaches 1 per μm at 4.95 eV, and at 5.37 eV all of them do, a spread of 0.42 eV. The first polarisation lies along b and the last at 32° from a, 90° apart.", "Up to 12 eV, the mean ε₂, smoothed, has peaks of 4.3 at 6.1 eV and 6.3 at 9.1 eV."], "on_the_method": {"known_error": "We have no test with 4f electrons held in the core, and in our tests on 54 other crystals with direct gaps over 1.2 eV, it missed the refractive index measured below the gap by 3% on average."}}, "run_times": {"this_property": ["Our DFT code, HSE06 single point with band energies (12 atoms, 36 k-points, bands at 5 k-points): 34 s on 16 vCPUs (AMD EPYC).", "Our DFT code, r²SCAN single point with independent-particle optics, 2 runs (12 atoms, 98 k-points): 18 s (1 k-point for the optics, 42 empty bands) and 2.7 min (58 empty bands) on 4 vCPUs (AMD EPYC).", "Together these used 21 vCPU-minutes."]}}